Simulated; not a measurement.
{"formula": "Pu3ICl7", "space_group": "P3m1", "property": "band gap", "method": {"name": "HSE06, without phonons or spin–orbit coupling", "program": "dft", "known_error": "We have no test on such magnets, and in our tests on four magnetic dioxides of actinides HSE06 missed the measured gap by 0.3 eV on average."}, "notes": ["HSE06 with spin–orbit coupling isn't set up here for magnets.", "Spin–orbit coupling, which is left out, splits a partly filled f shell, and may change this gap markedly.", "The remaining notes are on the crystal's structure and ground state.", "A partly filled 5f shell has several states in r²SCAN, and a calculation can end in one that is up to 0.1 eV per atom above the lowest, with another gap and another ranking of the magnetic orders. In our tests, r²SCAN's volumes for metals with moments on plutonium ran from 6% too small to 10% too large. In our tests, r²SCAN put plutonium's dihalides, Pu₂Cl₅ and Pu₂Br₅ 50 to 150 meV per atom below mixtures of the metal and the trihalide. That is doubtful, since a study of the phase diagram of Pu and PuCl₃ found no lower chloride (Los Alamos report LADC-5728).", "The ground state's moments on plutonium are the spins alone, without the orbital moments that spin–orbit coupling brings. The real moments on plutonium, and their order, may be quite different, and in many such metals they vanish.", "Without a U, r²SCAN+rVV10 can turn an insulating oxide or halide with moments into a metal.", "r²SCAN+rVV10 can give a metal moments that are too large, or that the real one lacks, and can choose the wrong order."], "caution": "Some of these results are doubtful; see the notes after them.", "values": {"band_gap_eV": 0.14, "gap_type": "direct", "valence_top_at": "L", "conduction_bottom_at": "L", "least_direct_gap_eV": 0.14, "band_gap_with_spin_orbit_eV": null}, "structure": {"cell": {"a": 8.501, "c": 6.203}, "sites": [["Pu", "3d", 0.1697, 0.8303, 0], ["I", "1a", 0, 0, 0.3151], ["Cl", "1b", "1/3", "2/3", 0.7573], ["Cl", "3d", 0.4837, 0.5163, 0.2364], ["Cl", "3d", 0.8423, 0.1577, 0.7886]], "relaxed_in": "r²SCAN+rVV10", "starting_structure": "a calculated one from the Alexandria database"}, "ground_state": {"method": "r²SCAN+rVV10", "program": "dft", "energy_above_hull_meV_per_atom": 127, "band_gap_eV": 0.0, "band_gap_with_spin_orbit_eV": 0.0, "magnetic_order": "ferromagnetic", "kind_of_order_is_decided_in_this_method": false}, "notes_on_the_results": {"notes": ["Both edges belong to the majority spin.", "The conduction bands are as low at M, to within 0.01 eV.", "HSE06's state is the lower of two that were found with the d or f orbitals filled differently, by 2 meV per atom.", "The remaining notes are on the crystal's structure and ground state.", "The magnetic order is undecided, since an order that lay near or below parallel spins in rougher runs has no final run on this structure.", "A distortion to a lower symmetry strains the crystal by up to 2.0% and shifts atoms by up to 0.05 Å, which is averaged out in the structure that is given.", "The ground state's Fermi level lies about 0.1 eV above a gap of about 0.5 eV, with 1 electron between them for every 11 atoms. DFT can miss strong correlation in the 5f bands of plutonium, so the real states at the Fermi level may be quite different."]}, "run_times": {"this_property": ["HSE06 single point with band energies, 3 runs (11 atoms, 50 k-points, spin-polarised): from 29 min (bands at 7 k-points) to 1.9 h (bands at 5 k-points) on 32 vCPUs (Intel Xeon), summing to 2.9 h.", "PBEsol+U single point, 2 runs (11 atoms, 9 k-points, spin-polarised): 23 to 70 s each on 4 vCPUs (Intel Xeon).", "PBEsol+U search for the lowest filling of the orbitals (11 atoms, 9 k-points, spin-polarised, light settings): 98 s on 4 vCPUs (Intel Xeon).", "Together these used 92 vCPU-hours."]}}